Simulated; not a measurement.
{"formula": "Bi2NiF8", "space_group": "C2/m", "property": "one free layer's structure and bands, and the energy to peel it off the crystal", "method": {"name": "r²SCAN+U+rVV10 (U = 2.4 eV on Ni), with HSE06 for the gap that is marked so", "program": "dft", "known_error": "Layers with moments or a Hubbard U are all but untested against measurement, and in our tests of r²SCAN+rVV10 on others its exfoliation energies lay within the wide scatter of measurements for three crystals and 35% under the one measurement for a fourth, the gaps of 11 monolayers were on average a fifth narrower than tunnelling spectra give on a substrate (which itself narrows them), and the ionisation energies of three dichalcogenides were within 0.15 eV of the usual values on a substrate, so that with the narrow gaps their affinities came out 0.4 to 0.6 eV too large, while wide-gap BN's ionisation energy was 1.5 eV too small. Those tests were all without HSE06."}, "notes": ["Energies are for each Å² that the layer has in the crystal.", "The gap is called direct or indirect in the zone of the layer's magnetic cell.", "Here k is in the reciprocal vectors of the layer's cell.", "The layer's gap and levels depend on the Hubbard U, and on the program: in our tests on three such layers, two programs' gaps differed by 0.03 to 0.5 eV.", "The layer's other figures leave out spin–orbit coupling.", "The free layer keeps the order of spins that it has within the crystal, and no other was tried.", "The shortest contact between the crystal's layers is F–F.", "The layer was relaxed with about 14 Å of vacuum between its images, keeping its symmetry, and wasn't tested for distortions or unstable vibrations. Its cell is converged to about 0.3% by its stress, with any steps made between relaxations in fixed cells.", "The space group and the ground state are the bulk crystal's, as are the sizes of the errors in the later notes, though their warnings about the method hold for the layer too.", "The remaining notes are on the crystal's structure and ground state.", "In our tests on five chlorides and bromides, the gap in r²SCAN with a U was up to 1.5 eV too narrow. We have tested no fluoride, whose gap may be several eV too narrow.", "With spin–orbit coupling a gap in r²SCAN+U+rVV10 is usually too narrow, so it needn't be nearer the real one than the gap without.", "r²SCAN+U+rVV10 can choose the wrong magnetic order, or give one to a crystal that really has none."], "caution": "Some of these results are doubtful; see the notes after them.", "structure": {"free_layer": {"layer_group_in_its_standard_setting": "c2/m11", "cell": {"a": 6.96, "b": 9.78, "gamma": 100.3}, "columns": ["element", "x", "y", "height_Å", "moment_within_its_sphere_μB"], "atoms": [["Bi", 0.1711, 0.6843, 0.0, 0.0], ["Bi", 0.3289, 0.3157, 0.0, 0.0], ["Bi", 0.6711, 0.6843, 0.0, 0.0], ["Bi", 0.8289, 0.3157, 0.0, 0.0], ["Ni", 0.0, 0.0, 0.0, 1.74], ["Ni", 0.5, 0.0, 0.0, -1.74], ["F", 0.0778, 0.3113, -1.393, 0.0], ["F", 0.5778, 0.3113, -1.393, 0.0], ["F", 0.4572, 0.8287, -1.042, -0.03], ["F", 0.9572, 0.8287, -1.042, 0.03], ["F", 0.3838, 0.5353, -0.971, 0.0], ["F", 0.8838, 0.5353, -0.971, 0.0], ["F", 0.2727, 0.0915, -0.856, 0.0], ["F", 0.7727, 0.0915, -0.856, 0.0], ["F", 0.2273, 0.9085, 0.856, 0.0], ["F", 0.7273, 0.9085, 0.856, 0.0], ["F", 0.1162, 0.4647, 0.971, 0.0], ["F", 0.6162, 0.4647, 0.971, 0.0], ["F", 0.0428, 0.1713, 1.042, 0.03], ["F", 0.5428, 0.1713, 1.042, -0.03], ["F", 0.4222, 0.6887, 1.393, 0.0], ["F", 0.9222, 0.6887, 1.393, 0.0]], "relaxed_in": "r²SCAN+U+rVV10 (U = 2.4 eV on Ni)"}, "bulk_crystal": {"cell": {"a": 13.576, "b": 3.599, "c": 5.748, "beta": 80.25}, "sites": [["Bi", "4i", 0.3343, 0, 0.6919], ["Ni", "2a", 0, 0, 0], ["F", "4i", 0.0954, 0, 0.4974], ["F", "4i", 0.145, 0, 0.0153], ["F", "4i", 0.2865, 0, 0.3305], ["F", "4i", 0.4925, 0, 0.7924]], "relaxed_in": "r²SCAN+U+rVV10 (U = 2.4 eV on Ni)", "starting_structure": "a calculated one from the Alexandria database"}}, "values": {"exfoliation_energy_meV_per_Å2": 23.4, "exfoliation_energy_meV_per_atom": 74, "layer_band_gap_eV": 4.6, "layer_gap_is_direct": null, "layer_least_direct_gap_eV": 4.63, "layer_least_direct_gap_at": "k = (0, 0.5)", "layer_band_gap_hse06_eV": 5.57, "layer_band_gap_with_spin_orbit_eV": 4.09, "layer_ionisation_energy_eV": 8.62, "layer_electron_affinity_eV": 4.02, "layer_magnetic_order": "antiferromagnetic", "layer_thickness_between_outermost_nuclei_Å": 2.79, "layer_strain_when_freed_percent": {"least": -3.3, "greatest": 0.1}, "layer_spacing_in_the_crystal_Å": 4.0, "shortest_contact_between_layers_Å": 2.58}, "ground_state": {"method": "r²SCAN+U+rVV10", "program": "dft", "energy_above_hull_meV_per_atom": 113, "magnetic_order": "antiferromagnetic"}, "notes_on_the_results": {"notes": ["The layer's gap comes out indirect, with its valence top at a point near k = (0.13, 0.22) and its conduction bottom at k = (0.5, 0), but by under 0.1 eV, too little for the method to settle.", "In HSE06, by the DFT code, at the same positions and without spin–orbit coupling, the layer's gap is 5.57 eV. The crystal's gap in HSE06 is 5.47 eV.", "In the DFT code's r²SCAN+U+rVV10, the layer's gap is 4.09 eV with spin–orbit coupling and 4.60 eV without. The run with the coupling was started with the spins along the layer's normal.", "The cell given is the layer's magnetic one, with 2 times the area of its chemical cell."]}, "run_times": {"this_property": ["r²SCAN+U+rVV10 single point, 14 runs (22 atoms, spin-polarised): from 12 s (12 k-points, cell with vacuum) to 20 s (84 k-points) on 16 vCPUs (AMD EPYC), summing to 3.6 min.", "r²SCAN+U+rVV10 relaxation in a fixed cell, 6 runs (22 atoms, 12 k-points, spin-polarised, cell with vacuum): from 21 s (5 steps) to 43 s (7 steps) on 16 vCPUs (AMD EPYC), summing to 2.6 min.", "r²SCAN+U+rVV10 single point with band energies, 5 runs (22 atoms, spin-polarised, cell with vacuum): from 23 s (6 k-points, bands at 15 k-points) to 1.9 min (12 k-points, bands at 97 k-points) on 16 vCPUs (AMD EPYC), summing to 5.6 min.", "HSE06 single point with band energies (22 atoms, 6 k-points, bands at 6 k-points, spin-polarised, cell with vacuum): 63 s on 32 vCPUs (AMD EPYC).", "HSE06 single point with band energies (22 atoms, 24 k-points, bands at 4 k-points, spin-polarised): 65 s on 16 vCPUs (AMD EPYC).", "r²SCAN+U+rVV10+SOC single point with band energies, 2 runs (22 atoms, 6 k-points, cell with vacuum): 49 s (with a search for the band edges over many further k-points) and 62 s (bands at 15 k-points) on 16 vCPUs (AMD EPYC).", "Together these used 4.5 vCPU-hours."]}}